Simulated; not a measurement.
{"formula": "Sr2Pd4ZnSb3", "space_group": "P-4m2", "property": "Bader charges", "method": {"name": "r²SCAN, with Bader's analysis of the density", "program": "our DFT code", "known_error": "In our tests on over 100 crystals, our DFT code's and VASP's mean charges of an element differed by 0.01 e in the median, and by about 0.3 e at most, in perchlorates, where our DFT code's match a calculation with all the electrons."}, "notes": ["Sites are numbered by element in the order of the structure's list, and are given only where an element's atoms differ by 0.05 e or more.", "A Bader charge is not an oxidation state: in a salt it's usually smaller, and in an alloy it also counts how the atoms share the space.", "Our own script averages the atoms' charges, and gives any maximum of the density on a bond between two like atoms of a non-metal or metalloid to those atoms.", "Electrons between the atoms, as in an electride, count as an atom's unless the density has a maximum there.", "The values leave out spin–orbit coupling."], "structure": {"cell": {"a": 4.61, "c": 10.538}, "sites": [["Sr", "2g", 0, 0.5, 0.2466], ["Pd", "1a", 0, 0, 0], ["Pd", "1b", 0.5, 0.5, 0], ["Pd", "2g", 0, 0.5, 0.6176], ["Zn", "1c", 0.5, 0.5, 0.5], ["Sb", "1d", 0, 0, 0.5], ["Sb", "2g", 0, 0.5, 0.8686]], "relaxed_in": "r²SCAN", "starting_structure": "a calculated one from the Alexandria database"}, "values": {"mean_charges_e": {"Sr": 1.43, "Pd": -0.7, "Zn": 0.28, "Sb": -0.11}, "charges_of_unlike_sites_e": {"Pd1": -0.57, "Pd2": -0.57, "Pd3": -0.84}, "mean_basin_volumes_Å3": {"Sr": 19.3, "Pd": 22.7, "Zn": 16.8, "Sb": 26.0}}, "ground_state": {"method": "r²SCAN", "program": "our DFT code", "energy_above_hull_meV_per_atom": 20, "magnetic_order": "none"}, "run_times": {"this_property": ["Our DFT code, r²SCAN single point with Bader charges (10 atoms, 384 k-points): 44 s on 4 vCPUs (AMD EPYC)."]}}